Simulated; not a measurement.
{"formula": "Co3Cr4(PO4)6", "space_group": "P-1", "property": "surface energy and band edges", "of": {"face": "(0 1 0)", "termination": "CrO3, with P at 0.39 Å beneath it as cut"}, "method": {"name": "r²SCAN+U (U = 2.3 eV on Co and 1 eV on Cr) on a slab, with HSE06 for the band edges that are marked so", "program": "dft", "known_error": "Magnets with a gap are untested, and on ten faces of other crystals ionisation energies were on average 0.8 eV too low in r²SCAN and 0.4 eV off in HSE06, and up to 1.7 and 1.1 too low. No slab in those tests had a U."}, "notes": ["The slab was started in the crystal's magnetic order, and no other was tried at the face.", "The band edges are the crystal's own, and leave out the face's states in the gap.", "The moments are sizes, for each element's outermost atoms, however deep those lie. Each is within a sphere whose radius is about 0.4 of its atom's shortest bond, so a change in that bond at the face changes the value by that alone.", "The cut breaks 14.4 Cr–O (2.00 to 2.09 Å) and 3.6 P–O (1.56 Å) bonds per nm², for the two new faces together.", "The slab is bare and stoichiometric. A learned potential (PET-OMat) chose its cut and starting positions, from which r²SCAN+U relaxed it, with its middle held. A reconstruction may have been missed.", "The remaining notes are on the crystal's structure and ground state.", "In our tests on oxides, the gap in r²SCAN with a U missed measured ones by 0.5 eV on average, and was about as often too wide as too narrow.", "r²SCAN+U can choose the wrong magnetic order, or give one to a crystal that really has none."], "caution": "Some of these results are doubtful; see the notes after them.", "structure": {"cell": {"a": 6.296, "b": 7.875, "c": 9.274, "alpha": 105.27, "beta": 108.17, "gamma": 101.89}, "sites": [["Co", "1a", 0, 0, 0], ["Co", "2i", 0.2982, 0.814, 0.2956], ["Cr", "2i", 0.05, 0.7155, 0.5233], ["Cr", "2i", 0.3807, 0.4586, 0.1086], ["P", "2i", 0.0953, 0.5963, 0.8337], ["P", "2i", 0.22, 0.1462, 0.7655], ["P", "2i", 0.3905, 0.2352, 0.3665], ["O", "2i", 0.0083, 0.1847, 0.6544], ["O", "2i", 0.0714, 0.548, 0.6543], ["O", "2i", 0.1212, 0.7925, 0.9171], ["O", "2i", 0.1204, 0.5351, 0.16], ["O", "2i", 0.2076, 0.9467, 0.7028], ["O", "2i", 0.2205, 0.2003, 0.9399], ["O", "2i", 0.2474, 0.2875, 0.4652], ["O", "2i", 0.2657, 0.0374, 0.2373], ["O", "2i", 0.3159, 0.5428, 0.9185], ["O", "2i", 0.3709, 0.7595, 0.5087], ["O", "2i", 0.4459, 0.3699, 0.283], ["O", "2i", 0.4517, 0.2679, 0.7693]], "relaxed_in": "r²SCAN+U (U = 2.3 eV on Co and 1 eV on Cr)", "starting_structure": "a calculated one from the Materials Project", "slab": {"atoms": 222, "thickness_A": 21.6, "surface_cell": {"a": 6.3, "b": 17.63, "gamma": 91.7}}}, "values": {"surface_energy_J_per_m2": 1.0, "ionisation_energy_eV": 6.92, "electron_affinity_eV": 4.15, "ionisation_energy_hse06_eV": 7.55, "electron_affinity_hse06_eV": 3.57, "gap_at_face_eV": 1.92, "filled_surface_states_above_valence_top_eV": 0.35, "empty_surface_states_below_conduction_bottom_eV": 0.5, "tensile_surface_stress_averaged_over_directions_N_per_m": 1.5, "outer_atoms_move_out_from_slab_middle_A": {"O": {"least": -0.22, "greatest": 0.35}, "Cr": -0.16}, "moment_within_spheres_of_topmost_atoms_μB": {"Cr": 2.31, "Co": 2.54}, "their_moment_within_spheres_in_the_crystal_μB": {"Cr": 2.36, "Co": 2.58}}, "ground_state": {"method": "r²SCAN+U", "program": "dft", "energy_above_hull_meV_per_atom": 0, "magnetic_order": "antiferromagnetic"}, "notes_on_the_results": {"notes": ["Relaxing forms new P–O bonds of 1.57 Å in place of severed ones.", "It moves O atoms by up to 2.7 Å, so the values are of a face that has rearranged, and may no longer end as it was cut.", "In HSE06 the crystal and the slab may have their open shells in different states, so its band edges are less sure.", "In the slab's middle, the orbitals that have a U started from the crystal's own filling. Near its faces they went on from a thinner slab's, which had started from that too. The free atoms were slightly shaken. Some or all of the outer Co ions ended in another filling than the crystal's. The outer ions' other fillings weren't searched, and one may lie lower.", "Another cut of this face gives 1.0 J/m²."]}, "run_times": {"this_property": ["The learned potential PET-OMat, first guess at the structure, which DFT may not use (74 atoms): 25 s on 4 vCPUs (AMD EPYC).", "The learned potential PET-OMat, screening and relaxations of candidate slabs, 7 runs: from 7 s (at most 96 atoms) to 18 min (at most 200 atoms, 7 faces) on 16 vCPUs (AMD EPYC), summing to 39 min.", "r²SCAN+U relaxation in a fixed cell, 8 runs (spin-polarised): from 3.1 min (74 atoms, 24 k-points, 6 steps) to 31 min (148 atoms, 6 k-points, cell with vacuum, 8 steps) on 16 vCPUs (AMD EPYC), summing to 88 min.", "r²SCAN+U single point, 16 runs (spin-polarised): from 58 s (74 atoms, 24 k-points) to 22 min (222 atoms, 8 k-points, cell with vacuum) on 16 vCPUs (AMD EPYC), summing to 87 min.", "r²SCAN+U single point, 3 runs (spin-polarised, cell with vacuum): from 15 min (148 atoms, 12 k-points) to 79 min (222 atoms, 36 k-points) on 32 vCPUs (AMD EPYC), summing to 2.4 h.", "r²SCAN+U single point with band energies, 4 runs (spin-polarised): from 32 s (74 atoms, 12 k-points, bands at 1 k-point) to 26 min (222 atoms, 8 k-points, bands at 17 k-points, cell with vacuum) on 16 vCPUs (AMD EPYC), summing to 76 min.", "HSE06 single point with band energies (74 atoms, 6 k-points, bands at 3 k-points, spin-polarised): 1.7 min on 32 vCPUs (AMD EPYC).", "HSE06 single point, with its SCF unconverged, 3 runs (148 atoms, 2 k-points, spin-polarised, cell with vacuum): 45 to 64 min each on 32 vCPUs (Intel Xeon), summing to 2.8 h.", "HSE06 single point, 3 runs (148 atoms, 2 k-points, spin-polarised, cell with vacuum): 3.6 to 4.5 h each on 32 vCPUs (AMD EPYC), summing to 12 h.", "Together these used 644 vCPU-hours.", "These runs were for 5 cuts of its faces together."]}}